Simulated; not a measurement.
{"formula": "BiGaAlSe4", "space_group": "P4/nnc", "property": "effective masses", "method": {"name": "r²SCAN+rVV10 without spin–orbit coupling or phonons, as the bare bands' conductivity masses, averaged over each edge's carriers at 300 K", "program": "The DFT code and BoltzTraP2 26.3.1", "known_error": "Without spin–orbit coupling, masses in compounds of Tl, Pb, Bi, Po or At can be far off, and in our tests on two lead chalcogenides were about four times the measured ones or more."}, "notes": ["A carrier's mass is the harmonic mean over directions.", "The distance to the next band is the least at one k-point, among the states within 0.1 eV of the edge.", "Spin–orbit coupling on its heavy atoms can change the masses markedly.", "Spin–orbit coupling splits a degenerate valence top, and can make the holes' density-of-states mass lighter.", "The remaining notes are on the crystal's structure and ground state.", "Without spin–orbit coupling, the gap in r²SCAN+rVV10 of a compound of Pb, Bi or Po can be far wider than the real one, as it is in PbTe and Bi₂Te₃.", "With spin–orbit coupling a gap in r²SCAN+rVV10 is usually too narrow, so it needn't be nearer the real one than the gap without."], "caution": "The crystal's structure or ground state is in some doubt; see the notes after the results.", "structure": {"origin_choice": 2, "cell": {"a": 7.779, "c": 12.482}, "sites": [["Bi", "4e", 0.25, 0.25, 0.1234], ["Ga", "4c", 0.25, 0.75, 0.75], ["Al", "4d", 0.25, 0.75, 0], ["Se", "16k", 0.0768, 0.5889, 0.1245]], "relaxed_in": "r²SCAN+rVV10", "starting_structure": "a calculated one from the Open Quantum Materials Database"}, "values": {"electron_mass_mₑ": 1.2, "electron_masses_by_direction_mₑ": {"in the ab plane": 1.4, "along c": 1.0}, "electron_density_of_states_mass_mₑ": 3.0, "effective_density_of_conduction_states_at_300_K_per_cm3": 1.3e+20, "conduction_bottom_at": "A", "distance_to_the_next_conduction_band_eV": 0.0, "hole_mass_mₑ": 1.8, "hole_masses_by_direction_mₑ": {"in the ab plane": 1.3, "along c": 5.0}, "hole_density_of_states_mass_mₑ": 3.9, "effective_density_of_valence_states_at_300_K_per_cm3": 1.9e+20, "valence_top_at": "M", "distance_to_the_next_valence_band_eV": 0.0}, "ground_state": {"method": "r²SCAN+rVV10", "program": "dft", "energy_above_hull_meV_per_atom": 2, "magnetic_order": "none"}, "notes_on_the_results": {"notes": ["Two bands meet at the conduction bottom, to within 5 meV.", "The valence band comes within 0.02 eV of its top at A too.", "Two bands meet at the valence top, to within 5 meV.", "The remaining notes are on the crystal's structure and ground state.", "The ground state's band edges weren't searched for again with spin–orbit coupling, so its gap with that may be too wide."]}, "run_times": {"this_property": ["r²SCAN+rVV10 single point with band energies, 6 runs (28 atoms, 18 k-points): from 15 s (bands at 16 k-points) to 2.3 min (bands at 320 k-points) on 16 vCPUs (AMD EPYC), summing to 8.8 min.", "r²SCAN+rVV10 single point with band energies (28 atoms, 18 k-points, bands at 1 k-point): 19 s on 4 vCPUs (AMD EPYC).", "BoltzTraP2, band interpolation and Boltzmann transport (28 atoms, 11 bands, 571 irreducible k-points): 6 s on 4 vCPUs (AMD EPYC).", "Together these used 2.4 vCPU-hours."]}}